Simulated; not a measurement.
{"material": "amorphous HfSiO₄", "defect": "Te in place of Hf", "method": "These results are calculated by density functional theory, in the hybrid HSE06 unless a key names another functional. The film is modelled by 6 periodic cells, with no surface, which were chosen from 8 for a low energy, a wide gap and few dangling bonds. First the learned potential PET-MAD-S 1.6 quenched them from the melt at about 70 K/ps, with springs to keep hot anions from pairing. r²SCAN then aged each by keeping whichever of over 100 local disturbances lowered it, and r²SCAN+rVV10 relaxed it to zero stress. Plain r²SCAN then relaxed its atoms once more. Each site is a random Hf atom of a cell. The film only relaxes about the defect, and isn't melted or annealed with it, so an impurity that was there during growth may be bonded otherwise. Our plane-wave PAW DFT code relaxed each charge at fixed volume and spin, first in r²SCAN (500 eV) from distorted starts and from the neighbouring charges' structures, and then in HSE06 (450 eV) from the best of those, at Γ. Spin–orbit coupling and zero-point motion are left out. Charged cells have Kumagai and Oba's correction, and vertical levels that of Gake et al., both in our own code, with the film's dielectric constants from perturbation theory in r²SCAN, at Γ in one to three of its cells.", "known_error": "In our tests, mostly on vacancies, H and main-group guests in oxides and nitrides, a site's thermodynamic level in HSE06 moved by 0.05 eV in VASP at the same structures (root mean square), by 0.2 in a cell four times as large, and by 0.2 with 60% more starts, which moved a mean of six sites by 0.1. Most hardly moved, and a few by 1 eV or more. Those starts moved HSE06's vertical levels by 0.4 eV, and formation energies in both HSE06 and r²SCAN by 0.2, apart from two sites in Si₃N₄. Where we compared them, HSE06's gaps of such cells lay from about 1.5 eV under measured ones (SiO₂ and AlN) to about 1 over (Nb₂O₅), so whether a level near an edge is in a real film's gap isn't settled.", "check_against_measurements": "In HSE06, eleven vertical levels in amorphous oxides were 0.9 eV from measured absorption, photoemission and detrapping energies (root mean square), which misses our bar of 0.6, though an absorption also has the attraction that these leave out. The error in a change was 1.2 eV, against 2.1 for predicting none. HSE06's thermodynamic levels in two silicate glasses failed against redox potentials in melts: under 80% of pairs were in order, and changes were worse than predicting none. A melt compensates each charge and these cells don't, and the errors follow the defect's charge, by about 1 eV for each unit.", "definitions": "A level is the Fermi level at which two relaxed charges are equal in energy, whatever barrier lies between them. A vertical level keeps the atoms of its first charge, and has no attraction between electron and hole. Each method's edges are its own highest filled and lowest empty levels of the same cell with nothing added. They can be tail states, and they and the film's own traps can lie on the miscoordinated atoms that a fast quench leaves. U is the level at which a charge gains an electron less that at which it loses one. It is given only at sites where every carrier is on or beside the defect, and the spin on the Te changes in both steps with no bond between anions made or broken, so its mean needn't be the difference of the mean levels. A carrier counts as spread if under about half of it lies in a sphere of 15 atoms' volume. So small a cell can't hold a shallow, hydrogen-like state. A state with no unpaired electron is spin-restricted. Each method has its own state of each charge, which is the lowest that it found, except that one with a spread carrier has to be 0.7 eV lower to count, and one with a carrier trapped elsewhere 0.5 eV. Charges that weren't tried can be lower, as the film itself can trap further carriers. A bond is any contact within 0.45 Å of the covalent radii's sum that no third atom bridges at over 80°. Formation energies have the Fermi level at the method's own valence edge, and exchange atoms with trigonal Te and hcp Hf. They leave out what the glass itself gained, where undoing the defect shows a gain. If the Te held all the change, its formal valence would be the charge plus 4. An atom's spin or share is that in its Voronoi cell.", "charges_tried": ["+2", "+1", "0", "−1"], "site": "2 of 6", "place_angstrom": [3.73, 6.86, 9.02], "bonds_of_the_Hf_that_was_there_in_r2scan": "O at 1.92, O at 2.15, O at 2.16, O at 2.25, O at 2.27, O at 2.32, O at 2.43, O at 2.53 Å", "the_host_cells_atoms_by_number_of_bonds_in_r2scan": {"Hf": {"5": 3, "6": 8, "7": 5, "8": 2}, "O": {"2": 35, "3": 32, "4": 5}, "Si": {"4": 18}}, "structure_before_relaxing_made_from_the_r2scan_host": {"lattice_angstrom": [[11.216, -0.168, -0.146], [-0.168, 11.274, -0.493], [-0.139, -0.49, 11.715]], "positions_angstrom": {"Hf1": [1.93, 1.25, 8.39], "Hf2": [2.91, 9.06, 1.54], "Hf3": [10.09, 8.39, 4.92], "Hf4": [0.16, 4.84, 1.02], "Hf5": [9.53, 5.81, 10.0], "Hf6": [2.87, 10.13, 9.76], "Hf7": [6.29, 4.38, 2.33], "Hf8": [10.75, 9.46, 1.72], "Hf9": [5.75, 0.67, 1.84], "Hf10": [1.45, 8.65, 7.02], "Hf11": [9.83, 2.53, 3.53], "Hf12": [9.43, 9.12, 8.58], "Hf13": [6.83, 5.53, 8.17], "Hf14": [1.08, 7.36, 10.75], "Hf15": [6.08, 7.21, 0.32], "Hf16": [0.97, 0.13, 5.03], "Hf17": [6.47, 8.53, 9.3], "O18": [9.74, 5.62, 2.14], "O19": [7.27, 0.01, 6.18], "O20": [1.06, 9.47, 5.3], "O21": [1.35, 10.7, 2.19], "O22": [5.61, 6.73, 10.04], "O23": [9.31, 8.12, 2.23], "O24": [11.22, 6.27, -0.28], "O25": [7.49, 9.39, 7.6], "O26": [4.58, 8.04, 1.12], "O27": [2.6, 1.83, 1.89], "O28": [9.45, 2.21, 8.17], "O29": [4.78, 4.81, 3.42], "O30": [7.71, 4.03, 3.76], "O31": [6.89, 4.81, 6.34], "O32": [3.09, 2.79, 7.92], "O33": [0.94, 1.02, 6.74], "O34": [7.64, 3.45, 0.33], "O35": [2.51, 5.75, 4.5], "O36": [10.19, -0.3, 8.95], "O37": [7.93, 9.89, 9.94], "O38": [8.47, 1.25, 4.09], "O39": [7.17, 4.47, 9.86], "O40": [9.7, 3.88, 11.03], "O41": [3.83, 0.64, 9.33], "O42": [7.16, 6.43, 2.04], "O43": [5.62, 9.14, 5.75], "O44": [0.48, 1.97, 9.48], "O45": [6.55, 2.37, 5.43], "O46": [9.89, 2.95, 1.48], "O47": [4.76, 4.96, 8.35], "O48": [11.25, 4.01, 7.08], "O49": [0.69, 6.78, 6.68], "O50": [2.0, 0.77, -0.49], "O51": [8.05, 7.11, 8.97], "O52": [5.71, 2.35, 10.27], "O53": [11.26, 1.35, 3.76], "O54": [1.95, -0.84, 8.53], "O55": [7.51, 0.28, 1.08], "O56": [3.42, 7.96, 6.87], "O57": [9.55, 10.2, 0.39], "O58": [0.28, 7.05, 3.86], "O59": [8.51, 6.8, -0.02], "O60": [8.97, 4.82, 8.13], "O61": [2.76, 0.8, 4.42], "O62": [4.92, 6.66, 5.15], "O63": [4.0, 4.26, 5.93], "O64": [10.4, 7.92, 9.88], "O65": [4.52, 8.95, 9.31], "O66": [2.79, 6.28, 10.58], "O67": [2.41, 8.95, 11.32], "O68": [0.91, 8.43, 1.08], "O69": [9.02, 3.35, 5.86], "O70": [3.8, 10.9, 1.83], "O71": [0.2, 5.91, 9.16], "O72": [5.77, 7.29, 7.58], "O73": [6.1, 0.27, 3.76], "O74": [1.98, 8.13, 9.0], "O75": [10.45, 9.96, 3.64], "O76": [1.57, 5.7, 2.08], "O77": [9.32, 1.36, 10.7], "O78": [4.89, 0.57, -0.14], "O79": [2.42, 5.34, 7.86], "O80": [9.3, 6.49, 4.73], "O81": [10.82, 4.25, 3.93], "O82": [3.54, 2.85, -0.38], "O83": [6.97, 9.04, -0.13], "O84": [8.25, 8.99, 5.14], "O85": [5.72, 2.57, 1.97], "O86": [-0.79, 8.85, 7.06], "O87": [5.74, 5.06, 0.31], "O88": [2.63, 7.98, 3.17], "O89": [1.11, 3.29, 0.37], "Si90": [7.08, 0.92, 4.85], "Si91": [2.23, 2.15, 0.32], "Si92": [10.29, 5.73, 3.76], "Si93": [9.19, 3.06, 0.0], "Si94": [7.47, 3.69, 5.36], "Si95": [4.91, 7.8, 6.26], "Si96": [8.21, -0.95, 0.35], "Si97": [8.7, 6.79, 1.59], "Si98": [3.6, 4.21, 7.48], "Si99": [6.42, 3.61, 10.97], "Si100": [4.05, 5.35, 4.75], "Si101": [7.13, 9.71, 6.02], "Si102": [10.17, 1.27, 9.29], "Si103": [1.81, 6.64, 3.36], "Si104": [4.61, 1.87, -1.09], "Si105": [2.7, 0.56, 2.85], "Si106": [0.77, 5.55, 7.69], "Si107": [9.69, 3.58, 7.34], "Te108": [3.73, 6.86, 9.02]}}, "gap_in_hse06_ev": 6.01, "gap_in_r2scan_ev": 4.84, "levels": [{"charges": "+2/+1", "above_valence_edge_in_hse06_ev": 1.31, "below_conduction_edge_in_hse06_ev": 4.7, "above_valence_edge_in_r2scan_ev": 0.37}, {"charges": "+1/0", "above_valence_edge_in_hse06_ev": 0.63, "below_conduction_edge_in_hse06_ev": 5.38, "above_valence_edge_in_r2scan_ev": 0.01}, {"charges": "0/−1", "above_valence_edge_in_hse06_ev": 3.76, "below_conduction_edge_in_hse06_ev": 2.25, "above_valence_edge_in_r2scan_ev": 2.82}, {"charges": "+2/0", "above_valence_edge_in_hse06_ev": 0.97, "below_conduction_edge_in_hse06_ev": 5.04, "above_valence_edge_in_r2scan_ev": 0.19}], "vertical_levels": [{"from_charge": "+2", "to_charge": "+1", "above_valence_edge_in_hse06_ev": 3.36, "below_conduction_edge_in_hse06_ev": 2.65}, {"from_charge": "+1", "to_charge": "+2", "above_valence_edge_in_hse06_ev": -0.47, "below_conduction_edge_in_hse06_ev": 6.48, "notes_on_hse06": ["Here it lies within the valence band."]}, {"from_charge": "+1", "to_charge": "0", "above_valence_edge_in_hse06_ev": 2.07, "below_conduction_edge_in_hse06_ev": 3.94}, {"from_charge": "0", "to_charge": "+1", "above_valence_edge_in_hse06_ev": -0.31, "below_conduction_edge_in_hse06_ev": 6.32, "notes_on_hse06": ["Here it lies within the valence band."]}, {"from_charge": "−1", "to_charge": "0", "above_valence_edge_in_hse06_ev": 0.81, "below_conduction_edge_in_hse06_ev": 5.2}], "u_by_charge_in_hse06_ev": {"+1": -0.68, "0": 3.12}, "states_in_hse06": [{"charge": "+2", "unpaired_electrons": 0, "lowest_of_the_charges_tried_at_fermi_levels": "below 0.97 eV", "formation_energy_in_r2scan_ev": 7.8, "correction_included_in_hse06_ev": 0.47, "bonds_of_the_added_Te": "O at 1.83, O at 1.95, O at 1.99, O at 1.99, O at 2.04, O at 2.05 Å", "other_minima": [{"uncorrected_energy_over_this_in_hse06_ev": 0.89, "unpaired_electrons": 2, "carriers": "some trapped elsewhere in the film"}], "unpaired_electrons_tried_in_either_method": [0, 2], "starts": {"HSE06": 2, "r²SCAN": 14}, "largest_force_ev_per_angstrom": 0.019, "relaxed_positions_of_atoms_that_moved_over_0.15_angstrom": {"Hf3": [9.78, 8.25, 4.81], "Hf5": [9.37, 5.58, 10.1], "Hf10": [1.31, 8.77, 7.05], "Hf11": [9.91, 2.37, 3.55], "Hf12": [9.55, 9.38, 8.46], "Hf14": [0.94, 7.45, 10.67], "Hf16": [1.2, 0.05, 5.12], "Hf17": [6.64, 8.5, 9.26], "O20": [1.79, 9.62, 5.45], "O23": [9.31, 8.08, 2.46], "O28": [9.38, 2.34, 8.23], "O30": [7.55, 4.07, 3.8], "O31": [6.73, 4.64, 6.43], "O32": [3.13, 2.87, 8.06], "O33": [1.08, 1.06, 6.76], "O36": [10.25, -0.09, 8.77], "O37": [8.11, 9.83, 9.94], "O39": [7.24, 4.54, 9.98], "O43": [5.47, 9.18, 5.92], "O44": [0.49, 2.14, 9.46], "O45": [6.45, 2.28, 5.35], "O47": [4.55, 5.25, 8.35], "O48": [11.08, 4.13, 7.03], "O51": [8.07, 7.04, 9.13], "O53": [11.26, 1.12, 3.79], "O54": [1.9, -0.82, 8.7], "O56": [3.63, 7.56, 7.15], "O57": [9.5, 10.08, 0.55], "O63": [3.87, 4.34, 6.0], "O64": [10.78, 8.46, 9.69], "O71": [-0.06, 6.07, 9.13], "O72": [6.11, 7.27, 7.48], "O74": [2.1, 8.04, 8.92], "O75": [10.74, 9.73, 3.83], "O79": [2.17, 5.32, 7.92], "O80": [9.22, 6.3, 4.77], "O84": [7.98, 8.86, 5.09], "O86": [-0.78, 9.06, 6.82], "Si95": [5.04, 7.69, 6.31], "Si98": [3.39, 4.32, 7.52], "Si102": [10.2, 1.42, 9.28], "Si106": [0.58, 5.66, 7.69]}}, {"charge": "+1", "unpaired_electrons": 1, "carriers": "on or beside the defect", "formation_energy_in_r2scan_ev": 8.17, "correction_included_in_hse06_ev": 0.07, "bonds_of_the_added_Te": "O at 1.85, O at 1.96, O at 2.02, O at 2.11, O at 2.37 Å", "atoms_with_most_spin": [{"atom": "Te108", "spin": 0.28}, {"atom": "O56", "spin": 0.15, "from_the_added_atom_angstrom": 2.4, "bonds": "Si at 1.62, Hf at 2.15, Te at 2.37 Å"}, {"atom": "O66", "spin": 0.12, "from_the_added_atom_angstrom": 1.9, "bonds": "Te at 1.85, Hf at 2.20 Å"}, {"atom": "O47", "spin": 0.11, "from_the_added_atom_angstrom": 2.6, "bonds": "Si at 1.64, Hf at 2.07 Å"}], "unpaired_electrons_tried_in_either_method": [1], "starts": {"HSE06": 2, "r²SCAN": 18}, "largest_force_ev_per_angstrom": 0.025, "relaxed_positions_of_atoms_that_moved_over_0.15_angstrom": {"Hf3": [9.83, 8.26, 4.84], "Hf5": [9.38, 5.6, 10.05], "Hf12": [9.54, 9.29, 8.45], "Hf14": [0.9, 7.47, 10.75], "Hf16": [1.14, 0.1, 5.12], "Hf17": [6.61, 8.46, 9.29], "O20": [1.69, 9.63, 5.36], "O23": [9.33, 8.09, 2.42], "O36": [10.23, -0.16, 8.8], "O37": [8.07, 9.82, 9.92], "O43": [5.51, 9.19, 5.86], "O53": [11.26, 1.17, 3.74], "O56": [3.47, 7.9, 7.0], "O57": [9.5, 10.13, 0.53], "O64": [10.64, 8.35, 9.77], "O65": [4.52, 8.84, 9.41], "O66": [2.81, 6.38, 10.7], "O71": [0.03, 6.01, 9.17], "O72": [5.92, 7.27, 7.55], "O75": [10.67, 9.79, 3.83], "O79": [2.33, 5.24, 8.01], "O80": [9.27, 6.31, 4.76], "O84": [8.03, 8.87, 5.08], "O86": [-0.75, 8.95, 6.85], "Te108": [3.69, 7.01, 9.19]}}, {"charge": "0", "unpaired_electrons": 0, "carriers": "on or beside the defect", "lowest_of_the_charges_tried_at_fermi_levels": "above 0.97 eV and below 3.76 eV", "formation_energy_in_r2scan_ev": 8.17, "bonds_of_the_added_Te": "O at 1.86, O at 2.06, O at 2.08, O at 2.11 Å", "unpaired_electrons_tried_in_either_method": [0, 2], "starts": {"HSE06": 1, "r²SCAN": 33}, "largest_force_ev_per_angstrom": 0.045, "relaxed_positions_of_atoms_that_moved_over_0.15_angstrom": {"Hf14": [0.93, 7.43, 10.79], "O32": [3.17, 2.6, 7.77], "O47": [4.92, 4.64, 8.3], "O49": [0.87, 6.74, 6.76], "O56": [3.45, 8.26, 6.73], "O65": [4.48, 8.85, 9.48], "O66": [2.79, 6.4, 10.78], "O79": [2.38, 5.04, 7.96], "Te108": [3.67, 6.96, 9.24]}}, {"charge": "−1", "unpaired_electrons": 1, "carriers": "on or beside the defect", "lowest_of_the_charges_tried_at_fermi_levels": "above 3.76 eV", "formation_energy_in_r2scan_ev": 11.0, "correction_included_in_hse06_ev": 0.19, "bonds_of_the_added_Te": "O at 1.85, O at 2.06, O at 2.44 Å", "atoms_with_most_spin": [{"atom": "Te108", "spin": 0.62}, {"atom": "O66", "spin": 0.13, "from_the_added_atom_angstrom": 1.9, "bonds": "Te at 1.85, Hf at 2.09 Å"}], "other_minima": [{"uncorrected_energy_over_this_in_hse06_ev": 0.27, "unpaired_electrons": 1}], "unpaired_electrons_tried_in_either_method": [1], "starts": {"HSE06": 2, "r²SCAN": 27}, "largest_force_ev_per_angstrom": 0.012, "relaxed_positions_of_atoms_that_moved_over_0.15_angstrom": {"Hf1": [1.94, 1.24, 8.22], "Hf12": [9.33, 8.96, 8.58], "Hf13": [6.91, 5.47, 7.98], "Hf14": [0.95, 7.45, 10.74], "Hf15": [6.16, 7.42, 0.65], "Hf17": [6.25, 8.58, 9.09], "O20": [0.84, 9.45, 5.39], "O22": [5.49, 7.06, 10.38], "O23": [9.47, 8.11, 2.2], "O26": [4.55, 8.02, 1.4], "O27": [2.57, 1.9, 2.07], "O29": [4.91, 4.92, 3.34], "O30": [7.86, 3.95, 3.68], "O31": [7.03, 4.88, 6.12], "O32": [3.26, 2.54, 7.52], "O33": [0.72, 1.05, 6.7], "O35": [2.58, 5.79, 4.36], "O36": [10.09, -0.45, 9.03], "O37": [7.76, 9.53, 10.11], "O39": [7.16, 4.62, 9.85], "O41": [3.64, 0.83, 9.5], "O42": [7.29, 6.46, 2.17], "O44": [0.52, 1.77, 9.49], "O47": [5.03, 4.58, 8.11], "O49": [0.92, 6.65, 6.79], "O50": [2.03, 0.68, -0.22], "O51": [8.0, 7.04, 8.84], "O52": [5.56, 2.56, 10.31], "O54": [2.12, -0.75, 8.34], "O55": [7.55, 0.46, 0.96], "O56": [3.35, 8.16, 6.7], "O57": [9.57, 10.37, 0.4], "O63": [4.0, 4.28, 5.75], "O64": [10.22, 7.79, 9.96], "O65": [4.61, 9.5, 9.15], "O66": [2.51, 6.08, 10.99], "O67": [2.7, 8.76, 11.22], "O68": [0.87, 8.63, 0.93], "O74": [1.52, 8.52, 9.11], "O78": [4.94, 0.74, -0.06], "O79": [2.48, 4.94, 7.98], "O82": [3.47, 2.93, -0.17], "O83": [7.07, 9.17, 0.65], "O86": [-0.89, 8.63, 7.1], "O87": [5.83, 5.2, 0.36], "O88": [2.46, 8.1, 3.11], "Si91": [2.2, 2.13, 0.48], "Si98": [3.73, 4.02, 7.31], "Si104": [4.53, 2.01, -0.97], "Si106": [0.88, 5.41, 7.78], "Te108": [3.78, 6.16, 9.64]}}]}